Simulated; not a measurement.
{"formula": "Rb2RuCl2F4", "space_group": "C2/m", "property": "relaxed structure and formation energy", "method": {"name": "r²SCAN+rVV10", "program": "dft"}, "notes": ["The hull is built from a list of measured and predicted phases of these elements, in the same method. Most of those were relaxed by a learned potential and then loosely by DFT, which in a few left the potential's cell as it was.", "In our tests the cohesive energies of 22 transition metals missed by 0.4 eV per atom on average, and a compound carries its elements' errors in proportion.", "A label such as F1 counts that element's sites, in the structure's order.", "The formation energy is relative to bcc Rb, hcp Ru, Cl₂ molecules and F₂ molecules.", "Our list of phases has no other structure of this formula, so none was compared.", "Its gap is called direct or indirect in the zone of the magnetic cell, which is twice as large as the crystal's primitive cell and folds its bands.", "Without a U, the gap in r²SCAN+rVV10 of a compound with moments on an open d shell can be several times too narrow.", "The calculation leaves out spin–orbit coupling, which is strong on Ru, and can change or remove the moments, and with them the order and any gap.", "r²SCAN+rVV10 can choose the wrong magnetic order, or give one to a crystal that really has none."], "caution": "Some of these results are doubtful; see the notes after them.", "values": {"formation_energy_eV_per_atom": -2.26, "energy_above_hull_meV_per_atom": 25, "cohesive_energy_eV_per_atom": 3.87, "band_gap_eV": 0.57, "gap_is_direct": false, "least_direct_gap_eV": 0.65, "density_g_per_cm3": 3.81, "volume_Å3_per_atom": 20.29, "magnetic_order": "antiferromagnetic", "kind_of_order_is_decided_in_this_method": false, "net_moment_μB_per_formula_unit": 0.0, "dimensions_of_bonding": 3, "is_polar": false, "nearest_neighbours_Å": {"Ru–F": 1.89, "Ru–Cl": 2.33, "Rb–F": 2.9}, "neighbours": {"Rb": "8 F (4 at 2.90 to 2.94 and 4 at 3.35 to 3.51 Å) and 4 Cl at 3.33 Å [distorted RbF₈Cl₄ cuboctahedron]", "Ru": "4 F (2 at 1.89 and 2 at 1.95 Å) and 2 Cl at 2.33 Å [RuF₄Cl₂ octahedron]", "Cl": "1 Ru at 2.33 Å and 4 Rb at 3.33 Å", "F1": "1 Ru at 1.89 Å and 4 Rb (2 at 2.94 and 2 at 3.51 Å)", "F2": "1 Ru at 1.95 Å and 4 Rb (2 at 2.90 and 2 at 3.35 Å)"}, "shortest_distances_of_other_pairs_Å": {"Rb–Ru": 3.91}, "lowest_mixture_of_other_formulas": [{"formula": "Rb2RuF6", "space_group": "P-3m1", "share_of_atoms": 0.667, "formation_energy_eV_per_atom": -2.638, "structure_is_from": "OQMD"}, {"formula": "Rb2RuCl6", "space_group": "I4/mmm", "share_of_atoms": 0.333, "formation_energy_eV_per_atom": -1.579, "structure_is_by_analogy": true}], "energy_above_that_mixture_meV_per_atom": 25}, "structure": {"cell": {"a": 9.093, "b": 8.286, "c": 6.639, "beta": 133.12}, "sites": [["Rb", "4g", 0, 0.2486, 0], ["Ru", "2c", 0, 0, 0.5], ["Cl", "4h", 0, 0.2818, 0.5], ["F", "4i", 0.1663, 0, 0.4238], ["F", "4i", 0.2339, 0, 0.8974]], "relaxed_in": "r²SCAN+rVV10", "before_relaxation": {"source": "a calculated one, made by putting other elements into a structure from the Materials Project or the Crystallography Open Database and relaxing it with the learned potential PET-OMat", "space_group": "I4/m", "cell": {"a": 7.14, "c": 9.315}, "sites": [["Rb", "4d", 0, 0.5, 0.25], ["Ru", "2a", 0, 0, 0], ["Cl", "4e", 0, 0, 0.2535], ["F", "8h", 0.0096, 0.2715, 0]]}}, "notes_on_the_results": {"notes": ["DFT reaches this structure both by itself and after a learned potential has taken the relaxation's first steps. No distortion of lower symmetry was looked for, except any that an order of spins or orbitals brings, so the crystal may be unstable against one.", "The crystal's relaxation began in space group I4/m with 9 atoms in the primitive cell, and didn't keep that symmetry.", "The magnetic order is undecided, since the lowest states are too close to rank with confidence."], "on_the_method": {"known_error": "On compounds with a large volume per atom in our tests, it missed measured formation enthalpies by 0.06 eV per atom and volumes by 1.7% on average. Its competing phases and elements may have used any of our builds. Put on one zero, their energies agreed within 0.13 meV per atom in nine of ten, but about one magnetic run in fifty ended in another state."}}, "run_times": {"relaxation_and_ground_state": ["The learned potential PET-MAD, first guess at the structure, which DFT may not use (9 atoms): 12 s on 4 vCPUs (AMD EPYC).", "r²SCAN+rVV10 single point, 8 runs (9 atoms, spin-polarised): from 7 s (4×4×4 k-mesh, light settings) to 28 s (4×4×4 k-mesh) on 4 vCPUs, summing to 2.5 min.", "r²SCAN+rVV10 single point, 3 runs (spin-polarised): from 10 s (18 atoms, 54 k-points, light settings) to 20 s (9 atoms, 8×8×8 k-mesh) on 16 vCPUs, summing to 41 s.", "r²SCAN+rVV10 relaxation, 4 runs (9 atoms, spin-polarised): from 20 s (192 k-points, 2 steps) to 5.4 min (192 k-points, 25 steps) on 16 vCPUs (AMD EPYC), summing to 7.8 min.", "r²SCAN+rVV10 single point, 3 runs (9 atoms, light settings): from 3 s (108 k-points) to 7 s (4×4×4 k-mesh, spin-polarised) on 4 vCPUs (AMD EPYC), summing to 16 s.", "r²SCAN+rVV10 single point, 8 runs (spin-polarised): from 10 s (18 atoms, 64 k-points, light settings) to 42 s (18 atoms, 108 k-points) on 16 vCPUs, summing to 2.5 min.", "r²SCAN+rVV10 relaxation, 2 runs (spin-polarised): 31 s (9 atoms, 5×5×5 k-mesh, 11 steps) and 52 s (18 atoms, 60 k-points, 12 steps) on 16 vCPUs.", "r²SCAN+rVV10 single point with band energies, 2 runs (18 atoms, 108 k-points, spin-polarised): 37 s (bands at 67 k-points) and 2.7 min (bands at 229 k-points) on 16 vCPUs (Intel Xeon).", "Together these used 4.4 vCPU-hours."]}}